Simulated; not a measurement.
{"formula": "CaMn2HfO6", "space_group": "R3", "property": "magnetocrystalline anisotropy and orbital moments", "method": {"name": "r²SCAN with spin–orbit coupling, in the projected form, by second variation, without the spins' canting", "program": "dft", "known_error": "On insulators with first-row d³ or high-spin d⁵ ions in our tests, it missed the measured anisotropy by up to 0.35 meV per magnetic atom. On eight of those in the DFT code, second variation missed by up to 0.13 meV, which was half of that crystal's measured value, and gave the wrong sign for one with a tiny anisotropy. r²SCAN has no unique form for spins that can tilt. On 60 random magnets with small cells, in the DFT code but with older PAW data and coarser k-meshes, the spin–orbit part in its multicollinear form, which we trust less, differed from the projected form's by a median of 21%, and had the other sign for 6."}, "notes": ["These values belong to the calculated collinear order, which may well not be the real one, and another order would have others.", "The anisotropy is for 0 K, and includes the dipolar energy. We haven't tested the orbital moments against measurements.", "An element's sites are numbered as they come in the structure.", "The remaining notes are on the crystal's structure and ground state.", "In our tests on oxides, the gap in r²SCAN with a U missed measured ones by 0.5 eV on average, and was about as often too wide as too narrow.", "r²SCAN+U can choose the wrong magnetic order, or give one to a crystal that really has none."], "caution": "Some of these results are doubtful; see the notes after them.", "values": {"anisotropy_constant_MJ_per_m3": -0.0063, "anisotropy_energy_meV_per_magnetic_atom": -0.0023, "easy_plane_at_right_angles_to": "c", "direction_is_clear_of_the_known_error": false, "spin_magnetisation_T": 0.8, "orbital_moments_μB": {"spins along c": {"Mn1": -0.016, "Mn2": -0.003, "Hf": -0.003}, "spins along a": {"Mn1": -0.015, "Mn2": -0.002, "Hf": -0.002}}}, "structure": {"cell": {"a": 5.295, "c": 14.338}, "sites": [["Ca", "3a", 0, 0, 0], ["Mn", "3a", 0, 0, 0.2149], ["Mn", "3a", 0, 0, 0.7269], ["Hf", "3a", 0, 0, 0.5172], ["O", "9b", 0.0412, 0.3639, 0.7969], ["O", "9b", 0.0815, 0.7421, 0.2845]], "relaxed_in": "r²SCAN+U (U = 1.7 eV on Mn)", "starting_structure": "a calculated one from the Alexandria database"}, "ground_state": {"method": "r²SCAN+U", "program": "dft", "energy_above_hull_meV_per_atom": 72, "magnetic_order": "ferromagnetic"}, "notes_on_the_results": {"notes": ["Spin–orbit coupling is added to the collinear state by second variation. In r²SCAN the spin moments within atomic spheres are Mn1 2.82, Mn2 3.98, O1 0.03 μB. This calculation leaves out the U, so its moments and gap differ from the ground state's. Without spin–orbit coupling, and on a rough k-mesh, the gap is about 0.8 eV.", "The spins come out lying in the plane at right angles to c. Along c they cost 0.0023 meV per magnetic atom more, so K = −0.0063 MJ/m³, to within about 0.0340 from the k-points and their smearing. K is too near its error, so which direction is easier isn't settled.", "In meV per magnetic atom, the energy along a less that along c is made of −0.0039 from spin–orbit coupling in second variation and +0.0016 from the dipolar fields between the atoms (without a sample's shape). Half the change in each element's spin–orbit energy is Ca −0.0001, Mn +0.0078, Hf −0.0118, O +0.0004. That splits what two elements cause together equally between them, and would add up to the first part if second order were exact.", "Orbital moments are means over a site's atoms, projected on orthogonalised (Löwdin) atomic orbitals, in second variation, and positive where parallel to the atom's spin.", "The anisotropy field 2|K|/M would be 0.0196 T, but no field, magnetic hardness or energy product is given as a value, since K's sign isn't settled.", "The elements' parts nearly cancel, so second variation may be far off a self-consistent result.", "The dipolar part is summed over the spin density of the run without spin–orbit coupling. It leaves out each atom's field on itself, taking an atom to be all the points that lie nearest to it. With touching spheres as the atoms, it would be +0.0020 meV per magnetic atom, in place of +0.0016.", "In its projected form, r²SCAN sees the spin density only along the direction that is being tested, so a tilt of the spins away from that direction has no exchange field. Symmetry lets the spins cant when they lie along some of these directions. The projected form leaves out the energy of that canting, which can exceed the whole anisotropy, and reverse its sign. Second variation in the multicollinear form, which includes canting but can also give an ion a false anisotropy, above all one of spin ½, would make the whole energy along a less that along c −0.0281 meV per magnetic atom, in place of −0.0023.", "The finest k-mesh has 1,000 points, with a smearing of 0.05 eV. The directions are compared by their free energies at that smearing. The PAW data and the cutoff, of 594 eV, are the defaults of the DFT code."]}, "run_times": {"this_property": ["r²SCAN single point (10 atoms, 5×5×5 k-mesh, spin-polarised): 28 s on 4 vCPUs (Intel Xeon).", "NumPy and SciPy, dipolar sum over the spin density: 8 s on 4 vCPUs (Intel Xeon).", "r²SCAN single point with force-theorem magnetic anisotropy, continued from the converged state, 2 runs (10 atoms, 5×5×5 k-mesh, 10×10×10 k-mesh for the non-self-consistent bands, spin-polarised): 3.4 to 4.3 min each on 4 vCPUs (Intel Xeon).", "Together these used 33 vCPU-minutes."]}}